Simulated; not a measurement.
{"formula": "LaScGe2O7", "space_group": "C2", "property": "spin–orbit splittings at the band edges", "method": {"name": "r²SCAN with spin–orbit coupling", "program": "dft", "known_error": "In our tests on 11 semiconductors with no atom heavier than tellurium, r²SCAN's split-off energies were typically 5% under the measured ones (in Carrier and Wei, arXiv:cond-mat/0403409), while its gaps are usually too narrow, and its spin splittings have had only one test against measurement (Sakano et al., arXiv:1205.3005)."}, "notes": ["The bands, and so the gap, were made self-consistent with spin–orbit coupling, with no atom moved.", "The remaining notes are on the crystal's structure and ground state.", "The gap in r²SCAN is typically 20 to 30% too narrow, by our tests."], "values": {"r²SCAN_gap_without_the_coupling_eV": 4.66, "r²SCAN_gap_with_the_coupling_eV": 4.66, "valence_top_at": "Γ", "conduction_bottom_at": "Γ", "valence_spin_splitting_meV": 0, "valence_spin_splitting_coefficient_α_eV_Å": "under 0.05", "conduction_spin_splitting_meV": 0, "conduction_spin_splitting_coefficient_α_eV_Å": "under 0.05"}, "structure": {"cell": {"a": 7.082, "b": 8.912, "c": 4.857, "beta": 100.08}, "sites": [["La", "2a", 0, 0, 0], ["Sc", "2a", 0, 0.5963, 0], ["Ge", "4c", 0.2228, 0.2788, 0.4229], ["O", "2b", 0, 0.2075, 0.5], ["O", "4c", 0.115, 0.7853, 0.2654], ["O", "4c", 0.1969, 0.4443, 0.228], ["O", "4c", 0.2242, 0.6298, 0.7859]], "relaxed_in": "r²SCAN", "starting_structure": "a calculated one from the Alexandria database"}, "ground_state": {"method": "r²SCAN", "program": "dft", "energy_above_hull_meV_per_atom": 10, "magnetic_order": "none"}, "notes_on_the_results": {"notes": ["Without the coupling, neither edge is a threefold level that lies clear of the other bands, so no split-off energy is given.", "Spins at the valence edge: the band's two branches lie within 1 meV of each other. Near Γ they have no splitting that is linear in k, or one with a coefficient under 0.05 eV Å. The fit gives about 0.032, which is too small to be resolved here.", "Spins at the conduction edge: the band's two branches lie within 1 meV of each other. Near Γ they have no splitting that is linear in k, or one with a coefficient under 0.05 eV Å. The fit gives about 0.018, which is too small to be resolved here."]}, "run_times": {"this_property": ["r²SCAN+SOC single point with band energies (11 atoms, 75 k-points, with a search for the band edges over many further k-points): 32 s on 16 vCPUs (AMD EPYC)."]}}